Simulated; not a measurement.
{"formula": "BaTe2", "space_group": "I4/mcm", "property": "point defect", "of": {"defect": "As on Te's site"}, "method": {"name": "HSE06 supercell at one k-point, with the atoms held where r²SCAN+rVV10 left them after a search in PBEsol, and corrected for its size", "program": "VASP 6.6.1, with our DFT code for the band gap and the permittivities, and pydefect 0.10.1 for the correction", "known_error": "Only two deep acceptors' levels were checked, which were 0.06 and 0.13 eV deeper than measured."}, "notes": ["Charges from +1 to −1 were calculated, in a supercell of 48 atoms whose images lie 13.5 Å apart. There, at one mean-value k-point, away from Γ, VASP relaxed ten defect structures with PBEsol, and then, with r²SCAN+rVV10, the best at each charge that the defect held. A relaxation stops, often at its first step in the second functional, once it is predicted to gain under 4 meV more in the first or 8 meV in the second, and that gain is counted. One that runs out of steps may have up to 50 meV left. The size correction (after Kumagai and Oba) uses a static permittivity of 9.6 to 11.8 by axis.", "Only the nearest neighbours are listed, so longer bonds may be left out.", "The remaining notes are on the crystal's structure and ground state.", "Without spin–orbit coupling, a narrow gap in r²SCAN+rVV10 of a compound of Sb, Te, Hg or Tl can be too wide as well as too narrow."], "caution": "The crystal's structure or ground state is in some doubt; see the notes after the results.", "structure": {"cell": {"a": 7.204, "c": 8.925}, "sites": [["Ba", "4a", 0, 0, 0.25], ["Te", "8h", 0.1368, 0.6368, 0]], "relaxed_in": "r²SCAN+rVV10", "starting_structure": "a calculated one from the Materials Project"}, "values": {"host_band_gap_eV": 1.12, "stable_charges": [0, -1], "transition_levels": [{"charges": "0/-1", "above_valence_band_eV": 0.33, "below_conduction_band_eV": 0.79}]}, "ground_state": {"method": "r²SCAN+rVV10", "program": "our DFT code", "energy_above_hull_meV_per_atom": 0, "magnetic_order": "none"}, "notes_on_the_results": {"notes": ["VASP then ran HSE06 on three of the defect's structures and on the perfect cell, with the atoms held. Those are the states that were stable in r²SCAN or might become so, and the hybrid hasn't tested any other charge. The valence-band top is the perfect cell's highest level, moved by r²SCAN's step from its k-point to the true top, and the gap of 1.1 eV is HSE06's by our DFT code. These values leave out spin–orbit coupling, which narrows the ground state's gap by 0.05 eV.", "As the Fermi level rises through the gap, the defect's charge goes from 0 to −1. (0/−1) lies 0.33 eV above the valence-band top and 0.79 eV below the conduction-band bottom. No positive state was found to be stable in the gap (though the crossing (+1/0) lies only 0.32 eV inside the valence band).", "Counting from the valence-band top, the study from r²SCAN+rVV10's energies, in the same gap, has (0/−1) at 0.31 eV.", "At a charge of −1, it has 2 Te at 2.65 to 3.07 Å, where Te had 1 Te at 2.79 Å, and lies 0.3 Å off the site. At a charge of 0, with one unpaired electron and 49% of the atoms' spin on one As, it has 1 Te at 2.64 Å, where Te had 1 Te at 2.79 Å.", "The remaining notes are on the crystal's structure and ground state.", "Learned potentials relaxed some other structures of this formula and put them higher, and DFT didn't calculate them, so one may still be lower."]}, "run_times": {"this_property": ["Our DFT code, r²SCAN single point, 2 runs (6 atoms): 7 s (75 k-points) and 7 s (192 k-points) on 4 vCPUs (AMD EPYC).", "Our DFT code, r²SCAN single point with band energies, 3 runs (6 atoms, 5×5×5 k-mesh): from 7 s (bands at 11 k-points) to 12 s (bands at 59 k-points) on 4 vCPUs (AMD EPYC), summing to 27 s.", "Our DFT code, HSE06 single point with band energies (6 atoms, 75 k-points, bands at 5 k-points): 80 s on 16 vCPUs (AMD EPYC).", "Our DFT code, r²SCAN DFPT Γ-point phonons, permittivity and Born charges with their ground state (6 atoms, 75 k-points, 7×7×7 k-mesh for the density and further k-points of its own for the field's response): 44 s on 16 vCPUs (AMD EPYC).", "pydefect, finite-size charge corrections, 10 runs: 2 s each on 4 vCPUs, summing to 20 s.", "Its runs, timed or not, include those on the perfect crystal, and the semilocal search for the defect's structures."]}}